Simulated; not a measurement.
{"formula": "SrPt3As", "space_group": "P4mm", "property": "Bader charges", "method": {"name": "r²SCAN, with Bader's analysis of the density", "program": "our DFT code", "known_error": "In our tests on over 100 crystals, our DFT code's and VASP's mean charges of an element differed by 0.01 e in the median, and by about 0.3 e at most, in perchlorates, where our DFT code's match a calculation with all the electrons."}, "notes": ["Sites are numbered by element in the order of the structure's list, and are given only where an element's atoms differ by 0.05 e or more.", "A Bader charge is not an oxidation state: in a salt it's usually smaller, and in an alloy it also counts how the atoms share the space.", "Our own script averages the atoms' charges, and gives any maximum of the density on a bond between two like atoms of a non-metal or metalloid to those atoms.", "Electrons between the atoms, as in an electride, count as an atom's unless the density has a maximum there.", "The values leave out spin–orbit coupling."], "values": {"mean_charges_e": {"Sr": 1.44, "Pt": -0.53, "As": 0.15}, "charges_of_unlike_sites_e": {"Pt1": -0.76, "Pt2": -0.41}, "mean_basin_volumes_Å3": {"Sr": 16.8, "Pt": 21.3, "As": 16.1}}, "structure": {"cell": {"a": 4.166, "c": 5.575}, "sites": [["Sr", "1a", 0, 0, 0], ["Pt", "1b", 0.5, 0.5, 0.1529], ["Pt", "2c", 0.5, 0, 0.4884], ["As", "1b", 0.5, 0.5, 0.7289]], "relaxed_in": "r²SCAN", "starting_structure": "a calculated one, made by putting other elements into a structure from the Materials Project or the Crystallography Open Database and relaxing it with the learned potential PET-OMat"}, "ground_state": {"method": "r²SCAN", "program": "our DFT code", "energy_above_hull_meV_per_atom": 27, "magnetic_order": "none"}, "run_times": {"this_property": ["Our DFT code, r²SCAN single point with Bader charges (5 atoms, 864 k-points): 21 s on 4 vCPUs (AMD EPYC)."]}}